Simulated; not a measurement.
{"formula": "KCN", "space_group": "Pmmn", "property": "relaxed structure and ground state", "method": {"name": "B3LYP", "program": "dft", "in_general": "The crystal is relaxed with density functional theory in a plane-wave PAW code, using B3LYP, a hybrid functional that was fitted to molecules, with a fifth of exact exchange, with spin. DFT starts from a learned potential's guess (PET-MAD or PET-OMat) where that lies near the starting structure, and from the starting structure too where the guess goes far. A few collinear magnetic orders are tried wherever a moment survives, and the relaxation keeps the starting symmetry unless such an order lowers it. All this is at 0 K, for perfectly ordered crystals, without zero-point energy, spin–orbit coupling, a Hubbard U or long-range dispersion forces. Here r²SCAN relaxes each crystal first and searches its magnetic orders. B3LYP then relaxes it again on a coarser k-mesh, and its energy is corrected to the usual mesh by the change that r²SCAN shows between the two. In HSE06, where we tested it, that leaves an error of about 2 meV per atom in an insulator, and up to 20 in a metal. Where both functionals give a crystal no moments and a gap of over 0.15 eV, and r²SCAN shows that the coarser mesh displaces its structure, that is corrected in the same way.", "caveats": ["At room temperature it is cubic, with its CN ions oriented at random. This is the ordered orthorhombic form that it takes when cold."]}, "values": {"volume_Å3_per_atom": 23.71, "density_g_per_cm3": 1.52, "formation_energy_eV_per_atom": -0.426, "band_gap_eV": 7.38, "least_direct_gap_eV": 7.59, "magnetic_order": "none"}, "structure": {"origin_choice": 2, "cell": {"a": 4.27, "b": 6.255, "c": 5.326}, "sites": [["K", "2a", 0.25, 0.25, 0.2235], ["C", "2b", 0.25, 0.75, 0.358], ["N", "2b", 0.25, 0.75, 0.1393]], "relaxed_in": "B3LYP", "starting_structure": "a calculated one from the Materials Cloud three-dimensional crystals database, as copied in the data set Massive Atomic Diversity", "before_relaxation": {"space_group": "Pmmn", "origin_choice": 2, "cell": {"a": 4.145, "b": 6.061, "c": 5.267}, "sites": [["K", "2a", 0.25, 0.25, 0.2275], ["C", "2b", 0.25, 0.75, 0.3602], ["N", "2b", 0.25, 0.75, 0.1366]]}}, "notes_on_the_results": {"notes": ["Relaxed KCN: space group Pmmn, 6 atoms in the primitive cell, 23.71 Å³ per atom, 1.52 g/cm³", "Neighbours: K has 4 N (2 at 2.88 and 2 at 3.16 Å) and 4 C (2 at 3.09 and 2 at 3.21 Å) [2 more C at 3.76 Å]. C has 1 N at 1.16 Å and 4 K (2 at 3.09 and 2 at 3.21 Å). N has 1 C at 1.16 Å and 4 K (2 at 2.88 and 2 at 3.16 Å).", "Formation energy: −0.426 eV per atom, from bcc K (space group Im-3m), graphite (space group P6_3/mmc) and N₂ molecules.", "Magnetism: no moments.", "r²SCAN had relaxed the crystal to 22.57 Å³ per atom.", "Band gap (B3LYP): 7.38 eV, indirect, from the zone-boundary point k = (0, 0, 0.5) to Γ. The least direct gap is 7.59 eV, at a point near k = (0, 0, 0.3). On this structure r²SCAN's gap is 5.83 eV, and its least direct gap is 6.03 eV. Here k is in the reciprocal axes of the conventional cell."]}, "run_times": {"this_calculation": ["r²SCAN single point, 4 runs (6 atoms): from 4 s (72 k-points, spin-polarised) to 7 s (280 k-points) on 4 vCPUs, summing to 19 s.", "r²SCAN relaxation (6 atoms, 72 k-points, 5 steps): 4 s on 4 vCPUs (AMD EPYC).", "B3LYP relaxation (6 atoms, 36 k-points, 6 steps): 12 s on 16 vCPUs (AMD EPYC).", "r²SCAN single point with band energies, 2 runs (6 atoms, 72 k-points): 5 s (bands at 31 k-points) and 8 s (bands at 102 k-points) on 4 vCPUs (Intel Xeon).", "B3LYP single point with band energies (6 atoms, 54 k-points, bands at 4 k-points): 5 s on 16 vCPUs (Intel Xeon).", "Together these used 6.9 vCPU-minutes."]}}